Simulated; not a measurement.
{"formula": "Ca2Sb", "space_group": "I4/mmm", "property": "point defect", "of": {"defect": "Te on Sb's site"}, "method": {"name": "r²SCAN+rVV10 supercell at one k-point, searched from several starting structures in PBEsol, corrected for its size, and set against HSE06's band edges", "program": "VASP 6.6.1, with our DFT code for the band edges and the permittivity, and pydefect 0.10.1 for the correction", "known_error": "Twenty donors' levels were 0.15 eV from measured ones on average, but the seven deeper than 0.1 eV were 0.4 off and the worst 1.4; formation energies were 0.5 eV off for Schottky and Frenkel pairs, nearly all in halides, and a like calculation of neutral oxygen vacancies was 0.8 eV off; those tests had no host whose gap r²SCAN closes."}, "notes": ["Only the nearest neighbours are listed, so longer bonds may be left out."], "caution": "Some of these results are doubtful; see the notes after them.", "values": {"host_band_gap_eV": 0.43, "stable_charges": [1, 0], "further_charges_may_be_stable": true, "transition_levels": [{"charges": "+1/0", "above_valence_band_eV": null, "below_conduction_band_eV": null}], "formation_energy_with_fermi_level_at_valence_band_top_eV": {"+1": -0.1, "0": null}, "formation_energy_with_fermi_level_in_mid_gap_eV": 0.11, "growth_for_these_energies": {"favours_the_defect": "most", "chemical_potentials_from_elements_at_0_K_eV": {"Te": -3.85, "Sb": -3.2}, "in_equilibrium_with": ["elemental Ca", "solid CaTe from the Materials Project"]}}, "structure": {"cell": {"a": 4.74, "c": 16.645}, "sites": [["Ca", "4c", 0, 0.5, 0], ["Ca", "4e", 0, 0, 0.1752], ["Sb", "4e", 0, 0, 0.3644]], "relaxed_in": "r²SCAN+rVV10", "starting_structure": "a calculated one from the Materials Project"}, "ground_state": {"method": "r²SCAN+rVV10", "program": "our DFT code", "energy_above_hull_meV_per_atom": 0, "magnetic_order": "none"}, "notes_on_the_results": {"notes": ["Charges from +1 to −1 were calculated, in a supercell of 48 atoms whose images lie 9.5 Å apart. There, at one mean-value k-point, away from Γ, VASP relaxed ten defect structures with PBEsol, and then, with r²SCAN+rVV10, the best at each charge that the defect held. A relaxation stops, often at its first step in the second functional, once it is predicted to gain under 4 meV more in the first or 8 meV in the second, and that gain is counted. One that runs out of steps may have up to 50 meV left. The size correction (after Kumagai and Oba) uses a static permittivity of 17 to 20 by axis, from our DFT code's perturbation theory with r²SCAN. That functional gives this crystal a direct gap of only 0.19 eV, so the permittivity is a rough one, from a coarse k-mesh that avoids the points of high symmetry.", "Aligned by the mean electrostatic potential, HSE06's valence-band top lies 0.19 eV below r²SCAN+rVV10's, and its conduction-band bottom 0.17 eV above r²SCAN+rVV10's, whose gap is 0.08 eV with the supercell's settings. Spin–orbit coupling is left out, and may narrow that gap by up to a few tenths of an eV. Unless it is said below, a deep level stays put while those edges move, so its depth changes by that edge's shift.", "The level (+1/0) isn't settled: at a charge of 0, not every starting structure settled in the search for a distortion that traps its electron. It isn't known whether the defect can turn negative.", "At a charge of +1, it has 9 Ca at 3.19 to 3.51 Å, where Sb had 9 Ca at 3.15 to 3.42 Å.", "At a charge of −1 the extra electrons spread widely from each of the search's usual starting structures that settled in PBEsol, whose conduction band lies too low. So four distorted starting structures were relaxed again at a k-point where that band lies 0.66 eV higher. None gave a settled structure with those electrons localised in the gap. A DX centre isn't ruled out.", "These further numbers aren't settled. A state at a charge of 0 isn't counted, since a carrier might trap itself more deeply. If it is counted, then by r²SCAN+rVV10's own states, at +1, 0 and −1, (+1/0) lies 0.05 eV below the conduction-band bottom.", "These numbers aren't settled, and are only for information. With the Fermi level at the valence-band top, the formation energy came out at 0.30 eV or less at a charge of 0. A bound isn't a run's energy, but that of the next charge with a weakly bound carrier added.", "With the Fermi level at the valence-band top, the formation energy is 1.24 eV at a charge of −1. By these runs that charge is never stable, and in a larger cell the defect may not keep it.", "With the Fermi level less than 0.10 eV above the valence-band top its energy is below zero, so it would form until it had pushed the Fermi level back.", "The remaining notes are on the crystal's structure and ground state.", "In r²SCAN+rVV10, a gap as narrow as this crystal's is often half the real one, or less."]}, "run_times": {"this_property": ["Our DFT code, r²SCAN single point, 2 runs (6 atoms): 4 s (75 k-points) and 7 s (243 k-points) on 4 vCPUs (AMD EPYC).", "Our DFT code, r²SCAN single point with band energies, 2 runs (6 atoms, 147 k-points): 8 s (bands at 10 k-points) and 9 s (bands at 67 k-points) on 4 vCPUs (AMD EPYC).", "Our DFT code, HSE06 single point with band energies, 2 runs (6 atoms, 72 k-points): 44 s (bands at 2 k-points) and 61 s (bands at 3 k-points) on 16 vCPUs (Intel Xeon).", "Our DFT code, r²SCAN single point with band energies (6 atoms, 147 k-points, bands at 4 k-points): 11 s on 4 vCPUs (Intel Xeon).", "Our DFT code, r²SCAN DFPT permittivity and Born charges with their ground state (6 atoms, 75 k-points): 7.8 min on 4 vCPUs (Intel Xeon).", "Our DFT code, r²SCAN DFPT Γ-point phonons with their ground state (6 atoms, 75 k-points): 21 min on 4 vCPUs (Intel Xeon).", "pydefect, finite-size charge corrections, 10 runs: 2 to 3 s each on 4 vCPUs (AMD EPYC), summing to 27 s.", "Its runs, timed or not, include those on the perfect crystal, and any on an element, but not those behind its hull of competing phases."]}}